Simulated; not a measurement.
{"formula": "La2Pd2O5", "space_group": "P4_2/m", "property": "point defect", "of": {"defect": "Zr on La's site"}, "method": {"name": "r²SCAN supercell at one k-point, searched from several starting structures in PBEsol, relaxed in VASP, given its energies by single points in our DFT code, corrected for its size, and set against HSE06's band edges", "program": "VASP 6.6.1 for the supercells' structures, with our DFT code for their energies, our DFT code for the band edges and the permittivity, and pydefect 0.10.1 for the correction", "known_error": "Twenty donors' levels were 0.15 eV from measured ones on average, but the seven deeper than 0.1 eV were 0.4 off and the worst 1.4; formation energies were 0.5 eV off for Schottky and Frenkel pairs, nearly all in halides, and a like calculation of neutral oxygen vacancies was 0.8 eV off. All those tests but the oxygen vacancies' had VASP's energies for the supercells, and not our DFT code's. The cells weren't relaxed again in our DFT code, which would usually change the energies only slightly."}, "notes": ["Charges from +2 to −1 were calculated, in a supercell of 72 atoms whose images lie 11.0 Å apart. There, at one mean-value k-point, away from Γ, VASP relaxed twelve defect structures with PBEsol, and then, with r²SCAN, the best at each charge that the defect held. A relaxation stops, often at its first step in the second functional, once it is predicted to gain under 4 meV more in the first or 8 meV in the second, and that gain is counted. One that runs out of steps may have up to 50 meV left. The size correction (after Kumagai and Oba) uses a static permittivity of 17.4 to 18.0 by axis.", "O₂ is taken as no richer than at 1000 K and 1 bar, and all else is at 0 K.", "Only the nearest neighbours are listed, so longer bonds may be left out. In such a compound of Pd, HSE06's gap may be too wide as well as too narrow, and the levels' depths err with it. The edges' error also passes into the formation energies of charged states, and of those with a shallow or localised carrier.", "The remaining notes are on the crystal's structure and ground state.", "In our tests on compounds of Rh, Ir, Pd, Pt or Au with oxygen or a halogen, the gap in r²SCAN was typically 30 to 50% narrower than HSE06's, which may itself be too wide."], "caution": "Some of these results are doubtful; see the notes after them.", "values": {"host_band_gap_eV": 2.87, "stable_charges": [1, 0], "further_charges_may_be_stable": true, "transition_levels": [{"charges": "+1/0", "above_valence_band_eV": null, "below_conduction_band_eV": null}], "formation_energy_with_fermi_level_at_valence_band_top_eV": {"+1": 0.15, "0": null}, "formation_energy_with_fermi_level_in_mid_gap_eV": 1.59, "growth_for_these_energies": {"favours_the_defect": "most", "chemical_potentials_from_elements_at_0_K_eV": {"Zr": -8.93, "La": -7.88}, "in_equilibrium_with": ["elemental Pd", "solid PdO from the Materials Project", "solid La₂Zr₂O₇ from the Materials Project"]}, "unpaired_electrons": {"+1": 0, "0": 1}}, "structure": {"cell": {"a": 6.711, "c": 5.625}, "sites": [["La", "4j", 0.1078, 0.2632, 0], ["Pd", "4j", 0.4052, 0.6898, 0], ["O", "2e", 0, 0, 0.25], ["O", "8k", 0.2018, 0.5944, 0.2423]], "relaxed_in": "r²SCAN", "starting_structure": "a measured one from the Crystallography Open Database"}, "ground_state": {"method": "r²SCAN", "program": "our DFT code", "energy_above_hull_meV_per_atom": 0, "magnetic_order": "none"}, "notes_on_the_results": {"notes": ["Aligned by the mean electrostatic potential, HSE06's valence-band top lies 0.78 eV below r²SCAN's, and its conduction-band bottom 0.64 eV above r²SCAN's, whose gap is 1.45 eV with the supercell's settings. Unless it is said below, a deep level stays put while those edges move, so its depth changes by that edge's shift.", "The formation energies and levels are from single points in our DFT code with r²SCAN, at the same k-point, on the structures that VASP relaxed: the perfect cell's and the defect's at a charge of +1, and also as the trapped electron distorts it. The elements' energies are our DFT code's too, as the chemical potentials are. The structures, the spins, the orbitals that decide which states count and the relaxation that follows a capture are VASP's. So are r²SCAN's own gap and band edges above.", "It isn't known whether the defect can turn negative.", "At a charge of +1, it has 8 O at 2.04 to 2.70 Å, where La had 8 O at 2.37 to 2.68 Å. At a charge of 0 the defect has the localised electron. 48% of its orbital is on one Pd, with 29% in all on four O nearby. The Pd's 4 bonds to O, of 2.04 to 2.07 Å, lengthen by 0.12 Å.", "The following capture's numbers are only for information, and aren't settled, since the energy of one of its two charges isn't. At a charge of 0 the defect can capture a hole from the valence-band top, which frees 2.56 eV. The atoms then move, by 2.0 amu^½ Å in mass-weighted distance, and give 0.63 eV to phonons, so the emission peaks at 1.93 eV. Of that relaxation, 0.21 eV is the correction for the cell's size, mostly for the ions' polarisation beyond it. The motion and its forces are only those within the cell. By the forces that set off that motion, the phonons' mean energy is 44 meV, and so the Huang–Rhys factor is 14. That makes the band 0.39 eV wide at half its height in the cold, and 0.47 eV at 300 K. The two states' parabolas cross 1.5 eV up, which is the classical barrier to capture without light. Any error in HSE06's gap passes into these energies.", "Where Zr has a partly filled d or f shell, its levels are less sure, since r²SCAN misplaces such a shell. At a charge of −1 the extra electrons spread widely from each of the search's usual starting structures that settled in PBEsol, whose conduction band lies too low. So four distorted starting structures were relaxed again at a k-point where that band lies 0.09 eV higher. None gave a settled structure with those electrons localised in the gap. A DX centre isn't ruled out.", "At a charge of 0 the electron is loosely trapped. In our tests such ones came out up to 1.1 eV deeper than in HSE06, so that charge's energy and levels aren't settled.", "These numbers aren't settled, and are only for information. With the Fermi level at the valence-band top, the formation energy came out at 2.71 eV at a charge of 0. A localised carrier's energy is from an orbital of the distorted cell without it, and moves with its band edge from r²SCAN to HSE06. Counted from the valence-band top, the runs put the level (+1/0) at 2.56 eV."]}, "run_times": {"this_property": ["Our DFT code, r²SCAN single point, 4 runs: from 9 s (18 atoms, 36 k-points) to 39 s (72 atoms, 1 k-point, charged cell) on 4 vCPUs, summing to 1.9 min.", "Our DFT code, HSE06 single point with band energies (18 atoms, 54 k-points, bands at 2 k-points): 1.9 min on 16 vCPUs (AMD EPYC).", "Our DFT code, r²SCAN single point with band energies, 2 runs (18 atoms, 90 k-points): 11 s (bands at 4 k-points) and 19 s (bands at 14 k-points) on 4 vCPUs.", "Our DFT code, r²SCAN DFPT Γ-point phonons, permittivity and Born charges with their ground state (18 atoms, 54 k-points, further k-points of its own for the field's response): 55 s on 16 vCPUs (AMD EPYC).", "pydefect, finite-size charge corrections, 19 runs: 2 to 4 s each on 4 vCPUs, summing to 48 s.", "Its runs, timed or not, include those on the perfect crystal, and any on an element, but not those behind its hull of competing phases."]}}